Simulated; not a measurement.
{"material": "amorphous Si₂Ta₂O₉ on InGaP₂", "family": "amorphous insulators on silicon, germanium and other cubic channels", "design": {"channel": "InGaP2", "host": "Ta", "guest": "Si", "share": 0.5, "nitrogen": 0}, "what": "one periodic stack of amorphous Si₂Ta₂O₉ and InGaP₂(001), with two interfaces", "formula": "Ga24In24Ta20O102P40Si20", "method": "A stack is periodic, with two abrupt interfaces on InGaP₂(001), and has no native oxide, interlayer, hydrogen or fixed charge. Both of the channel's faces end in Ga and In. The insulator has just enough extra anions to take the electrons of the faces' cut bonds. The channel is an unstrained, ordered cell of eight atoms, and not a random alloy. The insulator was melted and quenched between the faces by the learned potential PET-MAD, with every mass set to 25 u, under restraints that keep the channel whole, its back bonds free of anions, the anions apart and the film unpolarised. Then r²SCAN relaxed it for up to about eight steps at one k-point, with the channel's inner planes held, and lined up the two sides by the potentials at their atoms. The insulator's edges are medians over 6 cells of the glass alone, which PET-MAD quenched and r²SCAN relaxed. They are from PBE0 with 1/ε∞ of exact exchange, in one snapshot of PET-MAD's zero-point and 300 K vibrations. The channel's edges are HSE06's at r²SCAN's lattice, with the valence edge raised as spin–orbit coupling raises r²SCAN's. The code is our DFT code, but for the channel's lattice and spin–orbit shift and the glass's ε∞, which are VASP's.", "check_against_measurements": {"summary": "This method failed its check, against internal photoemission from one group on 12 channels and photoemission from seven groups on silicon. Between channels, a change in the insulator's conduction edge over the channel's valence edge was 0.68 eV off (root mean square), where 0.5 was allowed and predicting no change gives 0.70. A change of insulator was 0.69 eV off for electrons, against 0.64, and 0.87 for holes, against 0.92. Without silica, both were about twice as far off as predicting no change. Against internal photoemission, the conduction edges of insulators other than silica lay 0.5 eV too low on silicon, on average, and 0.5 eV too high on germanium. Barriers for holes were 0.7 eV too high on average, and Al₂O₃'s and HfO₂'s on silicon 0.9 to 2.3 eV too high. Nine of the alloy channels weren't compared, SiGe among them. The channel's gap, which the barrier for electrons subtracts, is unchecked, as are the density, the permittivity and the bonds.", "properties": {}}, "caveats": ["The potential feels no long-range field, and it sets where the ions near the interface end up, and so the interface's dipole. Melting eight pairs again in r²SCAN moved their mean barriers by up to 0.7 eV, and the standard errors leave that out.", "A stack has a gap if r²SCAN gives it over 0.3 eV at its one k-point. The others are averaged in, and the mean is unsound if they are the majority.", "By our own rule, a cell is partly crystallised if its cations' strongest Bragg peak is over half a perfect crystal's. Glassy ones have 0.15 to 0.4 of it, and some lie between.", "The hybrid's gaps of these glasses can miss those of real films by about 2 eV either way. Silica's is 9.9 eV against a measured 8.9 (Afanas'ev and Stesmans, 2000)."], "this_stack": {"electron_barrier_ev": 2.042, "hole_barrier_ev": 2.974, "r2scan_gap_at_one_k_point_ev": 2.126}, "mean_of_all_stacks": {"electron_barrier_ev": 1.655, "hole_barrier_ev": 3.36, "percent_with_a_gap": 100.0}, "partly_crystallised": false, "strongest_bragg_peak_of_the_cations": 0.235, "mean_atom_of_the_channel_faces": {"bonds_to_insulator_anions": 2.25, "bonds_to_insulator_cations": 0.125, "bonds_along_the_face": 0.0, "share_with_under_four_bonds": 0.0}, "largest_force_left_ev_angstrom": 0.04, "quench_ps": 13.8, "structure_from_learned_potential": {"lattice_angstrom": [[11.355, 0.0, 0.0], [0.0, 11.355, 0.0], [0.0, 0.0, 32.013]], "sites_fractional": [["Ga", 0.9945, 0.9824, 0.4449], ["In", 0.2684, 0.2675, 0.4461], ["Ga", 0.9779, 0.4888, 0.4362], ["In", 0.2549, 0.7571, 0.453], ["Ga", 0.5079, 0.027, 0.4484], ["In", 0.7782, 0.247, 0.4502], ["Ga", 0.5092, 0.475, 0.4341], ["In", 0.764, 0.7742, 0.4388], ["P", 0.1128, 0.3701, 0.3981], ["P", 0.3882, 0.1348, 0.3987], ["P", 0.1215, 0.868, 0.401], ["P", 0.388, 0.6238, 0.4035], ["P", 0.6306, 0.3522, 0.3971], ["P", 0.8989, 0.1245, 0.3994], ["P", 0.6013, 0.8782, 0.4016], ["P", 0.888, 0.6367, 0.3951], ["Ga", 0.0037, 0.2491, 0.3534], ["In", 0.2502, 0.0021, 0.3562], ["Ga", 0.007, 0.7533, 0.3528], ["In", 0.2493, 0.5017, 0.3562], ["Ga", 0.5008, 0.2489, 0.3523], ["In", 0.7491, 0.002, 0.3571], ["Ga", 0.4982, 0.7484, 0.3558], ["In", 0.7516, 0.5016, 0.3544], ["P", 0.1144, 0.125, 0.3104], ["P", 0.3856, 0.375, 0.3104], ["P", 0.1144, 0.625, 0.3104], ["P", 0.3856, 0.875, 0.3104], ["P", 0.6144, 0.125, 0.3104], ["P", 0.8856, 0.375, 0.3104], ["P", 0.6144, 0.625, 0.3104], ["P", 0.8856, 0.875, 0.3104], ["Ga", 0.0, 0.0, 0.266], ["In", 0.25, 0.25, 0.266], ["Ga", 0.0, 0.5, 0.266], ["In", 0.25, 0.75, 0.266], ["Ga", 0.5, 0.0, 0.266], ["In", 0.75, 0.25, 0.266], ["Ga", 0.5, 0.5, 0.266], ["In", 0.75, 0.75, 0.266], ["P", 0.1144, 0.375, 0.2217], ["P", 0.3856, 0.125, 0.2217], ["P", 0.1144, 0.875, 0.2217], ["P", 0.3856, 0.625, 0.2217], ["P", 0.6144, 0.375, 0.2217], ["P", 0.8856, 0.125, 0.2217], ["P", 0.6144, 0.875, 0.2217], ["P", 0.8856, 0.625, 0.2217], ["Ga", 0.0, 0.25, 0.1773], ["In", 0.25, 0.0, 0.1773], ["Ga", 0.0, 0.75, 0.1773], ["In", 0.25, 0.5, 0.1773], ["Ga", 0.5, 0.25, 0.1773], ["In", 0.75, 0.0, 0.1773], ["Ga", 0.5, 0.75, 0.1773], ["In", 0.75, 0.5, 0.1773], ["P", 0.1144, 0.125, 0.133], ["P", 0.3856, 0.375, 0.133], ["P", 0.1144, 0.625, 0.133], ["P", 0.3856, 0.875, 0.133], ["P", 0.6144, 0.125, 0.133], ["P", 0.8856, 0.375, 0.133], ["P", 0.6144, 0.625, 0.133], ["P", 0.8856, 0.875, 0.133], ["Ga", 0.9966, 0.0042, 0.09], ["In", 0.2469, 0.257, 0.0872], ["Ga", 0.9971, 0.5023, 0.0884], ["In", 0.2417, 0.7608, 0.0896], ["Ga", 0.4959, 0.9997, 0.0884], ["In", 0.7462, 0.2548, 0.0901], ["Ga", 0.499, 0.4999, 0.0901], ["In", 0.7469, 0.7524, 0.0866], ["P", 0.1076, 0.3821, 0.04], ["P", 0.3841, 0.1274, 0.0446], ["P", 0.1226, 0.9001, 0.0453], ["P", 0.3685, 0.6197, 0.05], ["P", 0.6261, 0.3919, 0.0469], ["P", 0.8709, 0.118, 0.0481], ["P", 0.601, 0.8721, 0.0403], ["P", 0.8898, 0.629, 0.0428], ["Ga", 0.9825, 0.2452, 0.0047], ["In", 0.2341, 0.0449, 0.9919], ["Ga", 0.0062, 0.771, 0.0058], ["In", 0.2155, 0.5411, 0.9983], ["Ga", 0.5163, 0.2488, 0.0089], ["In", 0.7285, 0.0073, 0.9964], ["Ga", 0.476, 0.7341, 0.0032], ["In", 0.7562, 0.5164, 0.9914], ["O", 0.352, 0.3093, 0.8141], ["O", 0.3508, 0.0637, 0.9435], ["O", 0.8561, 0.5733, 0.6217], ["O", 0.2352, 0.2751, 0.7308], ["Si", 0.3878, 0.1114, 0.5377], ["O", 0.1166, 0.1549, 0.5653], ["O", 0.0501, 0.3736, 0.7721], ["Si", 0.7701, 0.0233, 0.4975], ["O", 0.6351, 0.3746, 0.7372], ["O", 0.4834, 0.1737, 0.7064], ["O", 0.294, 0.8958, 0.8901], ["O", 0.8009, 0.4106, 0.7935], ["Si", 0.2197, 0.8902, 0.6831], ["O", 0.0693, 0.6906, 0.7296], ["O", 0.1205, 0.7409, 0.4955], ["Si", 0.2511, 0.7758, 0.6011], ["Si", 0.0923, 0.2969, 0.7296], ["O", 0.2313, 0.5692, 0.5331], ["O", 0.7423, 0.2462, 0.8887], ["O", 0.8742, 0.7416, 0.6855], ["O", 0.3635, 0.76, 0.5707], ["Ta", 0.3974, 0.0593, 0.7282], ["Ta", 0.8097, 0.7111, 0.8264], ["O", 0.798, 0.5065, 0.5435], ["O", 0.4022, 0.4667, 0.5767], ["O", 0.7013, 0.2027, 0.6835], ["Ta", 0.7445, 0.2596, 0.9426], ["O", 0.4003, 0.3972, 0.4728], ["Ta", 0.5544, 0.5955, 0.8485], ["Ta", 0.5487, 0.7679, 0.7491], ["O", 0.7356, 0.9372, 0.6217], ["Si", 0.7557, 0.5161, 0.4949], ["O", 0.5442, 0.2773, 0.6253], ["Ta", 0.754, 0.6157, 0.6696], ["O", 0.4098, 0.6968, 0.7574], ["O", 0.5031, 0.9283, 0.7363], ["O", 0.5108, 0.9653, 0.8903], ["O", 0.0416, 0.1122, 0.8869], ["O", 0.7963, 0.5422, 0.7217], ["O", 0.2726, 0.0237, 0.6906], ["O", 0.7082, 0.8205, 0.8703], ["Si", 0.1806, 0.2621, 0.5414], ["Ta", 0.6963, 0.8146, 0.5818], ["O", 0.6637, 0.7102, 0.6238], ["Si", 0.3026, 0.1769, 0.821], ["Ta", 0.8504, 0.1649, 0.7046], ["Si", 0.8768, 0.5982, 0.5725], ["O", 0.4839, 0.5053, 0.8054], ["O", 0.1845, 0.6823, 0.8891], ["O", 0.96, 0.998, 0.573], ["O", 0.327, 0.2442, 0.5438], ["Si", 0.1762, 0.5983, 0.8483], ["O", 0.4316, 0.3942, 0.6955], ["Si", 0.0293, 0.1521, 0.8381], ["Ta", 0.9575, 0.4285, 0.814], ["O", 0.2901, 0.0139, 0.5497], ["Si", 0.587, 0.2233, 0.5821], ["O", 0.506, 0.1119, 0.5666], ["O", 0.2805, 0.4924, 0.764], ["O", 0.3516, 0.1157, 0.8628], ["O", 0.435, 0.3432, 0.9721], ["O", 0.2613, 0.4104, 0.6395], ["O", 0.2935, 0.8424, 0.6432], ["O", 0.1813, 0.6769, 0.8059], ["O", 0.6269, 0.7045, 0.7048], ["Ta", 0.243, 0.4962, 0.5897], ["Ta", 0.228, 0.6725, 0.7476], ["O", 0.91, 0.9232, 0.896], ["O", 0.3617, 0.792, 0.9654], ["O", 0.8146, 0.0533, 0.7471], ["O", 0.8484, 0.9243, 0.4689], ["O", 0.9, 0.7124, 0.875], ["Ta", 0.8268, 0.0577, 0.5994], ["O", 0.841, 0.0975, 0.9508], ["Ta", 0.8188, 0.7888, 0.9217], ["O", 0.0729, 0.1323, 0.9754], ["O", 0.6578, 0.4071, 0.9497], ["O", 0.841, 0.1464, 0.4999], ["Ta", 0.5798, 0.3314, 0.6817], ["O", 0.9676, 0.0515, 0.8092], ["Si", 0.9923, 0.7943, 0.7069], ["O", 0.4752, 0.6102, 0.5189], ["O", 0.0112, 0.6029, 0.5559], ["O", 0.6271, 0.7193, 0.7988], ["Ta", 0.229, 0.7903, 0.9309], ["Ta", 0.9858, 0.0232, 0.932], ["Si", 0.8999, 0.9671, 0.7758], ["O", 0.895, 0.1088, 0.6494], ["O", 0.2552, 0.8301, 0.7274], ["O", 0.5744, 0.3238, 0.5453], ["O", 0.7251, 0.1827, 0.5844], ["O", 0.8271, 0.733, 0.563], ["O", 0.1509, 0.2618, 0.4925], ["Ta", 0.2678, 0.4259, 0.6986], ["Ta", 0.4811, 0.4834, 0.9472], ["O", 0.6296, 0.1653, 0.9765], ["O", 0.0627, 0.5223, 0.4806], ["O", 0.5093, 0.4853, 0.8889], ["O", 0.7121, 0.5774, 0.8519], ["O", 0.5069, 0.7313, 0.8815], ["O", 0.6587, 0.8526, 0.9412], ["Si", 0.1033, 0.6125, 0.5161], ["O", 0.143, 0.3787, 0.5668], ["O", 0.9058, 0.6042, 0.8008], ["O", 0.0948, 0.4031, 0.6959], ["O", 0.0192, 0.1784, 0.7211], ["O", 0.1266, 0.6947, 0.974], ["O", 0.7561, 0.6514, 0.4834], ["O", 0.6591, 0.4734, 0.6615], ["O", 0.6554, 0.062, 0.4693], ["O", 0.8313, 0.8599, 0.7988], ["O", 0.0819, 0.862, 0.6736], ["O", 0.1604, 0.1753, 0.8199], ["Si", 0.3748, 0.0143, 0.8977], ["O", 0.2052, 0.6442, 0.6132], ["O", 0.6189, 0.4677, 0.4859], ["O", 0.5705, 0.8049, 0.5439], ["O", 0.3296, 0.5462, 0.9475], ["O", 0.4156, 0.0969, 0.4885], ["O", 0.1251, 0.9186, 0.9453], ["O", 0.5581, 0.6088, 0.9768], ["O", 0.9598, 0.2775, 0.8399], ["Si", 0.586, 0.8469, 0.896], ["O", 0.8037, 0.6451, 0.947], ["Ta", 0.4742, 0.4431, 0.5245], ["O", 0.7453, 0.9673, 0.5434], ["O", 0.8368, 0.4274, 0.4645], ["Si", 0.3501, 0.4493, 0.8061], ["Si", 0.4441, 0.7484, 0.5297], ["O", 0.3507, 0.0957, 0.7823], ["O", 0.3961, 0.8145, 0.4885], ["O", 0.2629, 0.5935, 0.6969], ["O", 0.0853, 0.9951, 0.4924], ["O", 0.0633, 0.5108, 0.8506], ["O", 0.8565, 0.3239, 0.7221], ["O", 0.1475, 0.8495, 0.5783], ["Si", 0.7676, 0.4172, 0.7444], ["O", 0.2918, 0.5141, 0.8466], ["Ta", 0.1184, 0.9933, 0.5489], ["O", 0.8795, 0.3344, 0.9711], ["O", 0.979, 0.8995, 0.7415], ["O", 0.9016, 0.8631, 0.9714]]}, "structure_after_r2scan": {"lattice_angstrom": [[11.355, 0.0, 0.0], [0.0, 11.355, 0.0], [0.0, 0.0, 32.013]], "sites_fractional": [["Ga", 0.9944, 0.9825, 0.4444], ["In", 0.2584, 0.2699, 0.4442], ["Ga", 0.9741, 0.4854, 0.436], ["In", 0.2448, 0.7512, 0.4531], ["Ga", 0.5106, 0.0287, 0.4463], ["In", 0.7745, 0.2434, 0.4505], ["Ga", 0.5042, 0.4734, 0.4329], ["In", 0.7652, 0.7726, 0.4382], ["P", 0.1087, 0.3708, 0.3964], ["P", 0.3869, 0.1372, 0.399], ["P", 0.1201, 0.8678, 0.4004], ["P", 0.3848, 0.6241, 0.4036], ["P", 0.628, 0.3497, 0.3969], ["P", 0.8984, 0.1257, 0.3994], ["P", 0.6002, 0.8765, 0.4018], ["P", 0.8894, 0.6361, 0.3951], ["Ga", 0.0016, 0.2476, 0.3524], ["In", 0.2509, 0.0022, 0.3562], ["Ga", 0.0073, 0.7536, 0.3524], ["In", 0.2495, 0.5016, 0.3556], ["Ga", 0.4994, 0.2485, 0.3518], ["In", 0.7485, 0.001, 0.3573], ["Ga", 0.4965, 0.7474, 0.3556], ["In", 0.7501, 0.5002, 0.3548], ["P", 0.1144, 0.125, 0.3104], ["P", 0.3856, 0.375, 0.3104], ["P", 0.1144, 0.625, 0.3104], ["P", 0.3856, 0.875, 0.3104], ["P", 0.6144, 0.125, 0.3104], ["P", 0.8856, 0.375, 0.3104], ["P", 0.6144, 0.625, 0.3104], ["P", 0.8856, 0.875, 0.3104], ["Ga", 0.0, 0.0, 0.266], ["In", 0.25, 0.25, 0.266], ["Ga", 0.0, 0.5, 0.266], ["In", 0.25, 0.75, 0.266], ["Ga", 0.5, 0.0, 0.266], ["In", 0.75, 0.25, 0.266], ["Ga", 0.5, 0.5, 0.266], ["In", 0.75, 0.75, 0.266], ["P", 0.1144, 0.375, 0.2217], ["P", 0.3856, 0.125, 0.2217], ["P", 0.1144, 0.875, 0.2217], ["P", 0.3856, 0.625, 0.2217], ["P", 0.6144, 0.375, 0.2217], ["P", 0.8856, 0.125, 0.2217], ["P", 0.6144, 0.875, 0.2217], ["P", 0.8856, 0.625, 0.2217], ["Ga", 0.0, 0.25, 0.1773], ["In", 0.25, 0.0, 0.1773], ["Ga", 0.0, 0.75, 0.1773], ["In", 0.25, 0.5, 0.1773], ["Ga", 0.5, 0.25, 0.1773], ["In", 0.75, 0.0, 0.1773], ["Ga", 0.5, 0.75, 0.1773], ["In", 0.75, 0.5, 0.1773], ["P", 0.1144, 0.125, 0.133], ["P", 0.3856, 0.375, 0.133], ["P", 0.1144, 0.625, 0.133], ["P", 0.3856, 0.875, 0.133], ["P", 0.6144, 0.125, 0.133], ["P", 0.8856, 0.375, 0.133], ["P", 0.6144, 0.625, 0.133], ["P", 0.8856, 0.875, 0.133], ["Ga", 0.9999, 0.0011, 0.0902], ["In", 0.2495, 0.2539, 0.0869], ["Ga", 0.9981, 0.5001, 0.088], ["In", 0.2434, 0.7586, 0.0894], ["Ga", 0.4975, 0.9971, 0.0878], ["In", 0.7482, 0.2531, 0.09], ["Ga", 0.4994, 0.4987, 0.0901], ["In", 0.7479, 0.751, 0.0865], ["P", 0.1094, 0.3774, 0.0399], ["P", 0.3848, 0.1229, 0.0438], ["P", 0.1223, 0.8952, 0.0444], ["P", 0.37, 0.6176, 0.0494], ["P", 0.6246, 0.3885, 0.047], ["P", 0.8757, 0.1162, 0.0488], ["P", 0.6022, 0.8682, 0.0393], ["P", 0.888, 0.6252, 0.0426], ["Ga", 0.9882, 0.2373, 0.0036], ["In", 0.2364, 0.0348, 0.9911], ["Ga", 0.004, 0.7659, 0.0049], ["In", 0.2176, 0.536, 0.9983], ["Ga", 0.5199, 0.2427, 0.0082], ["In", 0.7385, 0.0031, 0.9986], ["Ga", 0.4781, 0.7283, 0.0011], ["In", 0.7434, 0.521, 0.9922], ["O", 0.3396, 0.3004, 0.8144], ["O", 0.3495, 0.053, 0.9416], ["O", 0.848, 0.5666, 0.6196], ["O", 0.2317, 0.2648, 0.7286], ["Si", 0.3857, 0.0985, 0.5372], ["O", 0.1139, 0.142, 0.5651], ["O", 0.0475, 0.3623, 0.7698], ["Si", 0.7703, 0.0227, 0.4959], ["O", 0.6365, 0.3664, 0.7346], ["O", 0.4803, 0.1657, 0.7043], ["O", 0.2885, 0.8852, 0.8886], ["O", 0.8034, 0.3985, 0.7894], ["Si", 0.2144, 0.8823, 0.6819], ["O", 0.0635, 0.682, 0.7276], ["O", 0.102, 0.7239, 0.4912], ["Si", 0.2447, 0.7597, 0.6012], ["Si", 0.0887, 0.2857, 0.727], ["O", 0.2238, 0.5652, 0.5327], ["O", 0.7502, 0.2408, 0.8892], ["O", 0.8684, 0.736, 0.6835], ["O", 0.3613, 0.7391, 0.5734], ["Ta", 0.3946, 0.0508, 0.7259], ["Ta", 0.8036, 0.7009, 0.8245], ["O", 0.7863, 0.5014, 0.5418], ["O", 0.3939, 0.4553, 0.5743], ["O", 0.6969, 0.1945, 0.6819], ["Ta", 0.7501, 0.2547, 0.943], ["O", 0.3933, 0.3944, 0.4712], ["Ta", 0.5477, 0.5813, 0.8452], ["Ta", 0.5424, 0.7579, 0.747], ["O", 0.7333, 0.9344, 0.6193], ["Si", 0.7475, 0.5126, 0.4929], ["O", 0.5407, 0.2725, 0.6236], ["Ta", 0.7482, 0.6098, 0.6676], ["O", 0.4032, 0.6862, 0.7552], ["O", 0.4986, 0.9187, 0.7349], ["O", 0.506, 0.9518, 0.888], ["O", 0.0384, 0.1, 0.8851], ["O", 0.7964, 0.5354, 0.719], ["O", 0.2686, 0.0151, 0.6886], ["O", 0.7039, 0.8125, 0.8682], ["Si", 0.1761, 0.2475, 0.5397], ["Ta", 0.6902, 0.8111, 0.58], ["O", 0.6593, 0.7073, 0.6222], ["Si", 0.2975, 0.165, 0.8191], ["Ta", 0.8469, 0.1552, 0.7014], ["Si", 0.8667, 0.5919, 0.5703], ["O", 0.4821, 0.4866, 0.8019], ["O", 0.1811, 0.6707, 0.8884], ["O", 0.9574, 0.9848, 0.5711], ["O", 0.3225, 0.2308, 0.5416], ["Si", 0.1766, 0.5915, 0.8464], ["O", 0.4284, 0.3874, 0.6952], ["Si", 0.0246, 0.1389, 0.8362], ["Ta", 0.9568, 0.4165, 0.8122], ["O", 0.289, 0.0017, 0.5508], ["Si", 0.583, 0.2175, 0.5803], ["O", 0.5025, 0.1045, 0.5668], ["O", 0.2724, 0.4825, 0.7629], ["O", 0.3477, 0.1039, 0.8609], ["O", 0.4366, 0.332, 0.9701], ["O", 0.2583, 0.3983, 0.6377], ["O", 0.2871, 0.8286, 0.6429], ["O", 0.1794, 0.6721, 0.8045], ["O", 0.6218, 0.6943, 0.703], ["Ta", 0.2357, 0.4847, 0.5879], ["Ta", 0.2223, 0.6641, 0.7459], ["O", 0.9121, 0.9082, 0.8962], ["O", 0.3615, 0.7843, 0.964], ["O", 0.8092, 0.0456, 0.7446], ["O", 0.8474, 0.9237, 0.4676], ["O", 0.8912, 0.7022, 0.8733], ["Ta", 0.8247, 0.0527, 0.5957], ["O", 0.8422, 0.0872, 0.9501], ["Ta", 0.8124, 0.7806, 0.9207], ["O", 0.0744, 0.1213, 0.9745], ["O", 0.6592, 0.4006, 0.95], ["O", 0.8443, 0.1432, 0.5004], ["Ta", 0.5758, 0.3245, 0.68], ["O", 0.9581, 0.0406, 0.808], ["Si", 0.9869, 0.7866, 0.7052], ["O", 0.4741, 0.6033, 0.5189], ["O", 0.0013, 0.5914, 0.5542], ["O", 0.6195, 0.7089, 0.7968], ["Ta", 0.2274, 0.7792, 0.93], ["Ta", 0.9858, 0.0134, 0.9311], ["Si", 0.8917, 0.958, 0.7736], ["O", 0.8927, 0.1035, 0.646], ["O", 0.2485, 0.8227, 0.7266], ["O", 0.5693, 0.3161, 0.5432], ["O", 0.7211, 0.1788, 0.5827], ["O", 0.8192, 0.7271, 0.5608], ["O", 0.1446, 0.2441, 0.4911], ["Ta", 0.2634, 0.4164, 0.6963], ["Ta", 0.4827, 0.4719, 0.9455], ["O", 0.6369, 0.1599, 0.9783], ["O", 0.0613, 0.4978, 0.4815], ["O", 0.5086, 0.4725, 0.8871], ["O", 0.7056, 0.5668, 0.8493], ["O", 0.5017, 0.7172, 0.8787], ["O", 0.6492, 0.8317, 0.9392], ["Si", 0.0941, 0.5985, 0.5145], ["O", 0.1389, 0.3664, 0.5643], ["O", 0.9015, 0.5935, 0.7999], ["O", 0.0907, 0.3923, 0.6935], ["O", 0.0153, 0.167, 0.7195], ["O", 0.1262, 0.6879, 0.9741], ["O", 0.7461, 0.6479, 0.4818], ["O", 0.6534, 0.4676, 0.66], ["O", 0.6581, 0.0694, 0.4675], ["O", 0.8226, 0.8503, 0.796], ["O", 0.0763, 0.856, 0.6723], ["O", 0.1557, 0.1566, 0.8175], ["Si", 0.3711, 0.0023, 0.8958], ["O", 0.1945, 0.6298, 0.6136], ["O", 0.6127, 0.4611, 0.4839], ["O", 0.56, 0.8032, 0.544], ["O", 0.3322, 0.5372, 0.9474], ["O", 0.4178, 0.0776, 0.489], ["O", 0.1233, 0.9072, 0.9452], ["O", 0.5587, 0.599, 0.9763], ["O", 0.9596, 0.2666, 0.8385], ["Si", 0.5802, 0.8325, 0.8935], ["O", 0.8076, 0.6374, 0.9466], ["Ta", 0.4693, 0.4365, 0.5227], ["O", 0.7403, 0.9632, 0.5409], ["O", 0.8304, 0.4257, 0.4629], ["Si", 0.3457, 0.4392, 0.8039], ["Si", 0.4365, 0.7389, 0.5308], ["O", 0.3495, 0.0885, 0.7801], ["O", 0.3791, 0.8031, 0.4914], ["O", 0.2576, 0.5838, 0.6954], ["O", 0.0872, 0.9834, 0.4918], ["O", 0.0674, 0.4998, 0.8471], ["O", 0.8567, 0.3165, 0.7167], ["O", 0.1449, 0.8333, 0.5764], ["Si", 0.77, 0.4086, 0.7404], ["O", 0.2969, 0.513, 0.8445], ["Ta", 0.1175, 0.9803, 0.5482], ["O", 0.8882, 0.3222, 0.9691], ["O", 0.9736, 0.8908, 0.7401], ["O", 0.8943, 0.8573, 0.9721]]}, "definitions": "The barrier for holes is the channel's valence edge less the insulator's, and that for electrons is the insulator's conduction edge less the channel's. By our own rule, the glass's valence edge passes over one filled level for every 20 anions, which in oxides usually puts it 0.2 to 0.7 eV under the highest, and with nitrogen can put it further. Its conduction edge passes over up to as many empty levels that are spread over fewer than ten atoms.", "run_times": ["r²SCAN and HSE06 on the channel's crystal in our DFT code (8 atoms): 85 s on 16 vCPUs (Intel Xeon).", "melt, quench and vibrations of the glass with PET-MAD, 6 runs (104 atoms): 1,718 to 2,191 s each on 4 vCPUs (AMD EPYC).", "r²SCAN relaxation of the glass in our DFT code, 6 runs (104 atoms): 182 to 539 s each on 16 vCPUs (AMD EPYC, Intel Xeon).", "levels of the glass in our DFT code, once with HSE06 and twice with dielectric-dependent PBE0, 6 runs (104 atoms): 229 to 577 s each on 16 vCPUs (AMD EPYC, Intel Xeon).", "melt and quench of the insulator on the channel with PET-MAD, 10 runs (230 atoms): 535 to 1,407 s each on 16 vCPUs (AMD EPYC, Intel Xeon).", "r²SCAN relaxation of the stack in our DFT code, 10 runs (230 atoms): 149 to 795 s each on 16 vCPUs (AMD EPYC, Intel Xeon)."]}